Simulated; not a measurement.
{"material": "amorphous Hf₀.₉Ti₀.₁O₂ on monolayer MoS₂", "family": "amorphous insulators on monolayer channels", "design": {"channel": "MoS2", "host": "Hf", "guest": "Ti", "share": 0.1, "nitrogen": 0}, "what": "one cell of amorphous Hf₀.₉Ti₀.₁O₂", "formula": "Hf30Ti3O66", "method": "Quenched from the melt with the learned potential PET-MAD, which also gave the vibrations, and relaxed with its cell in r²SCAN (our DFT code). The gap with vibrations is from one snapshot, so its difference from the gap at rest is noisy. A gap is at Γ. It passes over one filled level for every 20 anions, and up to as many empty ones that are spread over fewer than ten atoms. The optical permittivity is from r²SCAN in VASP.", "check_against_measurements": {"summary": "This method failed its check, against 20 barriers for holes by photoemission on MoS₂ and WS₂ of one or more layers. A change of insulator was 1.31 eV off (root mean square), where 0.5 was allowed and predicting no change gives 1.28. The values were 1.0 eV off, and the worst, one each of TiO₂ and ZnO, 2.5 eV. Three changes of channel on silica were 0.95 eV off, against 0.57. Six conduction edges by internal photoemission were from 0.4 eV too low to 1.4 eV too high. These figures are from before hydrogen was tethered to the anions in the melt. The channel's gap, which the barrier for electrons subtracts, is unchecked, as are the density, the permittivity and the bonds.", "properties": {}}, "caveats": ["By our own rule, a cell is partly crystallised if its cations' strongest Bragg peak is over half a perfect crystal's. Glassy ones have 0.15 to 0.4 of it, and some lie between.", "The hybrid's gaps of these glasses can miss those of real films by about 2 eV either way. Silica's is 9.9 eV against a measured 8.9 (Afanas'ev and Stesmans, 2000)."], "quench_ps": 14.7, "partly_crystallised": false, "density_g_cm3": 8.749, "optical_permittivity_zz": 4.365, "gap_ev": {"r2scan": 4.011, "hse06": 5.357, "dielectric_dependent_pbe0": 5.914, "dielectric_dependent_pbe0_with_vibrations": 5.772}, "cations": {"Hf": {"anions_around": 6.733, "median_bond_angstrom": 2.109}, "Ti": {"anions_around": 5.667, "median_bond_angstrom": 1.922}}, "largest_force_left_ev_angstrom": 0.031, "structure_from_learned_potential": {"lattice_angstrom": [[10.785, 0.0, 0.0], [0.0, 10.785, 0.0], [0.0, 0.0, 10.785]], "sites_fractional": [["O", 0.5412, 0.096, 0.9837], ["Hf", 0.2294, 0.1703, 0.6623], ["Hf", 0.5238, 0.0975, 0.1778], ["Hf", 0.734, 0.0412, 0.9891], ["O", 0.0517, 0.1591, 0.7637], ["O", 0.4169, 0.3513, 0.0095], ["O", 0.7716, 0.0563, 0.8026], ["Hf", 0.9192, 0.5756, 0.322], ["Hf", 0.0051, 0.8414, 0.9894], ["Ti", 0.2721, 0.9032, 0.7645], ["O", 0.9662, 0.2472, 0.5394], ["O", 0.0789, 0.949, 0.3774], ["Hf", 0.4455, 0.6731, 0.7057], ["Hf", 0.438, 0.5359, 0.0273], ["O", 0.8297, 0.4343, 0.2261], ["O", 0.5782, 0.2856, 0.7944], ["O", 0.8761, 0.8368, 0.842], ["O", 0.6658, 0.454, 0.4886], ["Hf", 0.5649, 0.3309, 0.6079], ["O", 0.2846, 0.843, 0.3116], ["Hf", 0.0723, 0.1894, 0.9495], ["Hf", 0.2326, 0.6675, 0.2193], ["O", 0.421, 0.2455, 0.2209], ["O", 0.0654, 0.5667, 0.1995], ["O", 0.0317, 0.6561, 0.9188], ["O", 0.7408, 0.9137, 0.3697], ["O", 0.2502, 0.1958, 0.9975], ["O", 0.3755, 0.9769, 0.1229], ["O", 0.0883, 0.0124, 0.0289], ["Hf", 0.7136, 0.5452, 0.108], ["O", 0.3339, 0.5393, 0.6192], ["O", 0.619, 0.9365, 0.1498], ["Hf", 0.7533, 0.8059, 0.206], ["O", 0.8384, 0.345, 0.7242], ["O", 0.6228, 0.7261, 0.7415], ["O", 0.6162, 0.513, 0.9465], ["O", 0.4041, 0.8189, 0.8513], ["Hf", 0.4897, 0.8464, 0.0246], ["O", 0.0507, 0.3176, 0.1086], ["O", 0.8332, 0.4357, 0.9857], ["O", 0.3623, 0.5832, 0.3396], ["O", 0.1631, 0.3673, 0.6061], ["Hf", 0.0719, 0.2455, 0.3787], ["O", 0.8515, 0.917, 0.0817], ["O", 0.1221, 0.849, 0.8235], ["O", 0.0761, 0.5649, 0.6843], ["Hf", 0.6589, 0.0351, 0.49], ["O", 0.8478, 0.0288, 0.5512], ["O", 0.4468, 0.3855, 0.4523], ["Hf", 0.2045, 0.8416, 0.4815], ["O", 0.6972, 0.1721, 0.1442], ["O", 0.1927, 0.1499, 0.2434], ["Hf", 0.5451, 0.5395, 0.3706], ["O", 0.3198, 0.7867, 0.6301], ["O", 0.8859, 0.1678, 0.9899], ["O", 0.1564, 0.6607, 0.4118], ["O", 0.8634, 0.6601, 0.1075], ["O", 0.3066, 0.3061, 0.7766], ["O", 0.2365, 0.3557, 0.3349], ["Hf", 0.0069, 0.5095, 0.0261], ["O", 0.1269, 0.8011, 0.1294], ["O", 0.2142, 0.9834, 0.6169], ["O", 0.8268, 0.5769, 0.7572], ["O", 0.6406, 0.892, 0.9094], ["O", 0.0343, 0.4362, 0.4128], ["Hf", 0.265, 0.3146, 0.1381], ["Hf", 0.4321, 0.2137, 0.8851], ["Hf", 0.1964, 0.9702, 0.1949], ["Ti", 0.7295, 0.453, 0.8261], ["O", 0.3776, 0.7087, 0.0923], ["Hf", 0.8659, 0.1627, 0.6799], ["O", 0.6077, 0.9463, 0.6341], ["O", 0.3235, 0.0665, 0.803], ["Hf", 0.2401, 0.5005, 0.4618], ["O", 0.5422, 0.6649, 0.52], ["Hf", 0.9734, 0.722, 0.7309], ["O", 0.6207, 0.7151, 0.0884], ["Hf", 0.7096, 0.6198, 0.5946], ["O", 0.2088, 0.1614, 0.4763], ["O", 0.711, 0.6323, 0.303], ["Hf", 0.2227, 0.4691, 0.768], ["O", 0.9132, 0.7621, 0.3186], ["O", 0.8794, 0.5711, 0.512], ["O", 0.6039, 0.4977, 0.7055], ["O", 0.5153, 0.0861, 0.3719], ["O", 0.9271, 0.1758, 0.2919], ["O", 0.547, 0.4898, 0.1855], ["Hf", 0.9706, 0.4299, 0.5992], ["O", 0.0948, 0.4007, 0.8931], ["O", 0.2643, 0.5027, 0.1062], ["O", 0.6925, 0.2029, 0.5695], ["Hf", 0.9192, 0.8839, 0.4582], ["Hf", 0.3713, 0.2203, 0.4045], ["Hf", 0.861, 0.2636, 0.1531], ["O", 0.3651, 0.5691, 0.8508], ["O", 0.8154, 0.7847, 0.6133], ["O", 0.4192, 0.1987, 0.5884], ["O", 0.0438, 0.8045, 0.5761], ["Ti", 0.7115, 0.8749, 0.7534]]}, "structure_after_r2scan": {"lattice_angstrom": [[10.497, -0.138, -0.006], [-0.138, 11.012, 0.059], [-0.006, 0.059, 10.763]], "sites_fractional": [["O", 0.5415, 0.1003, 0.9827], ["Hf", 0.2336, 0.1689, 0.6604], ["Hf", 0.5187, 0.0942, 0.1799], ["Hf", 0.7331, 0.0429, 0.9909], ["O", 0.0555, 0.157, 0.7646], ["O", 0.4169, 0.3602, 0.0055], ["O", 0.7824, 0.0455, 0.8044], ["Hf", 0.9218, 0.582, 0.3274], ["Hf", 0.9943, 0.8276, 0.996], ["Ti", 0.2722, 0.907, 0.7643], ["O", 0.9588, 0.2547, 0.5393], ["O", 0.0797, 0.9479, 0.3773], ["Hf", 0.4439, 0.678, 0.7029], ["Hf", 0.4386, 0.5421, 0.028], ["O", 0.8311, 0.4421, 0.2277], ["O", 0.5983, 0.2932, 0.8062], ["O", 0.8705, 0.8188, 0.844], ["O", 0.6685, 0.4494, 0.491], ["Hf", 0.5628, 0.3297, 0.6076], ["O", 0.2875, 0.8425, 0.3113], ["Hf", 0.0714, 0.1762, 0.9514], ["Hf", 0.2305, 0.6725, 0.2201], ["O", 0.4282, 0.2482, 0.2172], ["O", 0.0628, 0.5706, 0.1975], ["O", 0.0354, 0.6502, 0.9196], ["O", 0.7326, 0.9126, 0.3734], ["O", 0.2562, 0.1962, 0.996], ["O", 0.3692, 0.9762, 0.1199], ["O", 0.0829, 0.0092, 0.0318], ["Hf", 0.7227, 0.5542, 0.1052], ["O", 0.3343, 0.5465, 0.613], ["O", 0.6148, 0.938, 0.1485], ["Hf", 0.7474, 0.8098, 0.208], ["O", 0.8415, 0.338, 0.7313], ["O", 0.6252, 0.7197, 0.7472], ["O", 0.6205, 0.5157, 0.947], ["O", 0.4013, 0.821, 0.8501], ["Hf", 0.4833, 0.8474, 0.0254], ["O", 0.0567, 0.3131, 0.1075], ["O", 0.8426, 0.4377, 0.9917], ["O", 0.3615, 0.5809, 0.3346], ["O", 0.163, 0.3666, 0.6069], ["Hf", 0.0648, 0.2541, 0.3807], ["O", 0.848, 0.9208, 0.0822], ["O", 0.1202, 0.8485, 0.8257], ["O", 0.084, 0.5631, 0.6853], ["Hf", 0.6524, 0.0327, 0.4933], ["O", 0.8477, 0.0303, 0.549], ["O", 0.4421, 0.384, 0.4535], ["Hf", 0.2068, 0.8417, 0.482], ["O", 0.6955, 0.1712, 0.1476], ["O", 0.2014, 0.1493, 0.2467], ["Hf", 0.5465, 0.5361, 0.37], ["O", 0.3206, 0.792, 0.6295], ["O", 0.8817, 0.1752, 0.9889], ["O", 0.153, 0.6608, 0.411], ["O", 0.8622, 0.684, 0.0999], ["O", 0.3343, 0.3098, 0.7588], ["O", 0.2341, 0.357, 0.3298], ["Hf", 0.0306, 0.4998, 0.0214], ["O", 0.1224, 0.8029, 0.134], ["O", 0.2207, 0.986, 0.6132], ["O", 0.8339, 0.563, 0.748], ["O", 0.6369, 0.8944, 0.9105], ["O", 0.0345, 0.4408, 0.417], ["Hf", 0.2667, 0.3163, 0.1363], ["Hf", 0.4306, 0.2174, 0.8923], ["Hf", 0.1883, 0.9706, 0.2006], ["Ti", 0.7174, 0.4365, 0.8285], ["O", 0.3687, 0.7081, 0.0875], ["Hf", 0.8645, 0.1628, 0.6789], ["O", 0.6043, 0.9392, 0.636], ["O", 0.3231, 0.07, 0.8055], ["Hf", 0.2357, 0.5004, 0.4592], ["O", 0.5452, 0.6605, 0.5174], ["Hf", 0.9778, 0.7137, 0.7328], ["O", 0.612, 0.7164, 0.0891], ["Hf", 0.7121, 0.617, 0.5998], ["O", 0.1994, 0.1661, 0.4774], ["O", 0.7132, 0.6316, 0.3], ["Hf", 0.2339, 0.4631, 0.7622], ["O", 0.9101, 0.7656, 0.3222], ["O", 0.8832, 0.5759, 0.5141], ["O", 0.5987, 0.4931, 0.706], ["O", 0.5074, 0.0816, 0.3709], ["O", 0.9215, 0.1854, 0.2875], ["O", 0.5481, 0.4932, 0.183], ["Hf", 0.9652, 0.4339, 0.6072], ["O", 0.1081, 0.3938, 0.8887], ["O", 0.2542, 0.5015, 0.0968], ["O", 0.6874, 0.1985, 0.575], ["Hf", 0.9137, 0.8825, 0.4634], ["Hf", 0.3666, 0.2189, 0.3979], ["Hf", 0.8549, 0.2747, 0.1487], ["O", 0.3694, 0.5722, 0.8482], ["O", 0.8146, 0.7835, 0.6139], ["O", 0.4226, 0.1904, 0.5798], ["O", 0.0454, 0.8028, 0.5778], ["Ti", 0.7128, 0.8709, 0.7579]]}, "run_times": ["r²SCAN and HSE06 on the channel in our DFT code, 2 runs (3 to 12 atoms): 8 to 30 s each on 16 vCPUs (AMD EPYC, Intel Xeon).", "melt, quench and vibrations of the glass with PET-MAD, 6 runs (99 atoms): 1,401 to 1,451 s each on 4 vCPUs (AMD EPYC).", "r²SCAN relaxation of the glass in our DFT code, 6 runs (99 atoms): 182 to 562 s each on 16 vCPUs (AMD EPYC).", "levels of the glass in our DFT code, once with HSE06 and twice with dielectric-dependent PBE0, 6 runs (99 atoms): 435 to 839 s each on 16 vCPUs (AMD EPYC, Intel Xeon).", "melt and quench of the film with PET-MAD, 16 runs (123 atoms): 1,902 to 2,553 s each on 4 vCPUs (AMD EPYC).", "relaxation of the sheet on the film with PET-MAD and D3, 16 runs (159 atoms): 427 to 635 s each on 4 vCPUs (AMD EPYC).", "r²SCAN+rVV10 relaxation of the stack in our DFT code, 16 runs (159 atoms): 98 to 175 s each on 16 vCPUs (AMD EPYC, Intel Xeon)."]}